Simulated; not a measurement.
{"formula": "Ag", "space_group": "Fm-3m", "property": "relaxed structure and ground state", "method": {"name": "r²SCAN+rVV10", "program": "dft", "in_general": "The crystal is relaxed with density functional theory in a plane-wave PAW code, using r²SCAN+rVV10, with spin. That is r²SCAN, a meta-GGA functional, with the nonlocal rVV10 term for dispersion forces. DFT starts from a learned potential's guess (PET-MAD or PET-OMat) where that lies near the starting structure, and from the starting structure too where the guess goes far. A few collinear magnetic orders are tried wherever a moment survives, and the relaxation keeps the starting symmetry unless such an order lowers it. All this is at 0 K, for perfectly ordered crystals, without zero-point energy, spin–orbit coupling or a Hubbard U."}, "structure": {"cell": {"a": 4.077}, "sites": [["Ag", "4a", 0, 0, 0]], "relaxed_in": "r²SCAN+rVV10", "starting_structure": "a measured one from the Crystallography Open Database", "before_relaxation": {"space_group": "Fm-3m", "cell": {"a": 4.086}, "sites": [["Ag", "4a", 0, 0, 0]]}}, "values": {"volume_Å3_per_atom": 16.94, "density_g_per_cm3": 10.58, "formation_energy_eV_per_atom": 0.002, "cohesive_energy_eV_per_atom": 3.17, "band_gap_eV": 0.0, "magnetic_order": "none"}, "measured": ["Measured at 293 K: a = 4.086 Å (Suh et al., Journal of Materials Science, 1988; COD 9013045). The relaxed volume is 0.7% smaller."], "notes_on_the_results": {"notes": ["Relaxed Ag: space group Fm-3m, 1 atom in the primitive cell, 16.94 Å³ per atom, 10.58 g/cm³", "Neighbours: Ag has 12 Ag at 2.88 Å [cuboctahedron].", "Formation energy: 0.002 eV per atom, from fcc Ag (space group Fm-3m).", "Magnetism: no moments. No lower state came from starting with parallel spins.", "Band gap (r²SCAN+rVV10): none, so it is a metal. The density of states at the Fermi level, averaged over about 0.1 eV, is 0.25 per eV per atom."]}, "run_times": {"this_calculation": ["r²SCAN+rVV10 single point, 3 runs (1 atom): from 2 s (8×8×8 k-mesh, spin-polarised) to 6 s (15×15×15 k-mesh, spin-polarised, light settings) on 4 vCPUs, summing to 10 s.", "r²SCAN+rVV10 relaxation, 2 runs (1 atom): 7 s (17×17×17 k-mesh, 5 steps) and 15 s (23×23×23 k-mesh, 4 steps) on 4 vCPUs (AMD EPYC).", "r²SCAN+rVV10 single point with band energies (1 atom, 14×14×14 k-mesh, bands at 376 k-points): 4 s on 4 vCPUs (AMD EPYC).", "Together these used 2.4 vCPU-minutes."]}}